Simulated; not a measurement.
{"material": "amorphous SiO₂/largely crystalline HfO₂ with an oxide layer of 50% Ag and 50% Ba", "family": "dipole layers between amorphous silica and largely crystalline hafnia", "design": {"dopant": "Ag", "codopant": "Ba", "share": 50}, "added_cations_1e14_per_cm2": {"Ag": 3.63, "Ba": 3.63}, "method": "Learned potentials made this structure. NEP89 quenched the two films, and PET-MAD relaxed them, and then, with every mass set to 25 u, melted the middle of the stack at 5000 K, held it at 3200 K for 4.5 ps, cooled it to 1400 K in 9 ps and then to 100 K, and relaxed it. r²SCAN at 500 eV (PAW, Γ point, dipole correction) then relaxed it for up to 12 steps, towards 0.12 eV/Å. Atoms tagged 0 stayed where the potentials put them, and those tagged 2 moved as one body. The undoped stacks' and crystalline oxides' values were calculated beforehand in the DFT code, with the same PAW files. A threshold shift is the vacuum step of a blank, which is the same stack with a layer of HfO₂, less this stack's.", "check_against_measurements": "This method missed its check: for six elements, differences between mean shifts were 0.32 V off, where 0.25 was allowed and predicting no change gives 0.44. That supports a large change's direction, and not its size. The other quantities are unchecked. No measured shift was compared for Ag. No measured shift was compared for Ba.", "limits": "There is no silicon channel, gate metal or fixed charge, and the layer was put at the interface by hand. The potentials have no explicit long-range electrostatics. PET-MAD's energies favour large dipoles more than r²SCAN's do, so it probably exaggerates differences between layers. The slab's free faces can set its gap. The melt's height is fixed by an assumed volume for each oxide, which the added thickness mostly repeats.", "note": "This is one small glass. Its step scatters from glass to glass by 0.6 to 1.2 V, depending on the layer, so only the mean of many is a prediction. A state's shares are as the DFT code divides it among the atoms, and another division would give other shares.", "zero_of_the_shifts": "The blank only adds HfO₂ to HfO₂, which should shift nothing, yet its vacuum step lies 0.26 ± 0.05 V from that of the stack with no layer, for an unknown cause. So the zero of these shifts is unsure by about that much, and those from the blank were mostly more negative than the measured ones.", "threshold_shift_of_all_cells_V": {"mean": -1.157, "standard_error": 0.089, "cells": 121, "mean_from_the_stack_with_no_layer": -0.899}, "r2SCAN": {"vacuum_step_hafnia_less_silica_eV": -1.319, "slab_gap_eV": 2.568, "highest_filled_state_shares": {"O": 0.42, "Si": 0.0, "Hf": 0.03, "Ag": 0.55, "Ba": 0.0}, "lowest_empty_state_shares": {"O": 0.33, "Si": 0.03, "Hf": 0.01, "Ag": 0.58, "Ba": 0.05}, "threshold_shift_V": -0.377, "largest_force_left_eV_per_angstrom": 0.12, "dopants": {"Ag": {"effective_coordination_number": 3.29, "oxygen_bond_angstrom": 2.357, "share_of_its_oxygens_on_Si": 0.6, "share_of_its_oxygens_on_Hf": 0.53}, "Ba": {"effective_coordination_number": 5.35, "oxygen_bond_angstrom": 2.68, "share_of_its_oxygens_on_Si": 0.7, "share_of_its_oxygens_on_Hf": 0.48}}, "Si_O_Si_bridges": 41, "oxygens_on_one_Si": 14, "O_O_bonds": 0}, "structure_from_the_learned_potentials": {"cell_angstrom": [10.5, 10.5, 29.0], "elements": "O O O O O Si Si O O O O O O O Si O O Si O O O Si Si Si Si O O Si O O O Si O Si O O O O O O O Si O O O Si O Si O O Si Si O O Si O Si O O Si Si O O O Si O Si O O Si O Si O O O O Hf Hf O Hf Hf O O O O O O O O Hf O O Hf Hf O Hf O Hf Hf O O O Hf O Hf Hf O Hf O Hf O O O O Hf O Hf Hf O Hf O Hf O Hf O O O O O O O O O O O O O O O Hf Hf Hf O O Ag Ag Ba O Ba Ba Ag O O O O O Ag Ba", "tags": "00010000110000011110000101110100111110010010011010111110110100111001111021121221221111122221212221111121122211212212122211121112221211222121211211111111111111", "positions_angstrom": [[8.595, 2.858, 5.147], [7.49, 2.323, 7.457], [4.572, 2.184, 7.742], [1.017, 6.063, 16.399], [8.938, 7.068, 8.398], [7.246, 3.088, 6.048], [4.482, 1.883, 6.152], [7.182, 4.684, 6.331], [4.318, 0.797, 12.313], [5.247, 0.038, 9.051], [0.291, 10.341, 7.812], [3.583, 8.041, 5.695], [9.866, 8.601, 6.105], [5.073, 6.066, 6.259], [10.054, 2.414, 5.749], [5.941, 6.066, 11.151], [3.405, 8.487, 14.906], [4.949, 1.645, 9.198], [7.933, 3.509, 12.098], [5.875, 2.416, 5.468], [7.478, 7.368, 6.297], [3.532, 6.531, 6.299], [8.811, 2.454, 8.379], [10.113, 8.311, 14.016], [6.568, 6.095, 6.834], [8.695, 3.643, 9.406], [3.177, 9.633, 10.486], [10.229, 5.694, 15.484], [2.935, 6.519, 7.82], [3.021, 5.234, 10.144], [10.207, 0.818, 5.411], [3.209, 9.513, 6.283], [0.4, 1.828, 13.746], [9.105, 8.399, 11.081], [7.632, 7.901, 10.569], [9.12, 8.522, 12.713], [8.988, 1.15, 9.248], [2.65, 5.409, 5.485], [6.499, 6.269, 8.455], [6.001, 2.482, 10.013], [4.184, 0.282, 5.907], [2.167, 3.931, 6.026], [9.179, 5.462, 10.792], [8.343, 9.506, 7.924], [10.048, 2.59, 7.359], [6.289, 7.015, 9.925], [3.51, 1.726, 10.025], [9.527, 10.202, 8.821], [0.997, 9.093, 13.928], [0.786, 3.398, 5.323], [0.987, 2.336, 12.324], [8.88, 7.977, 16.716], [9.616, 9.721, 10.353], [10.274, 6.691, 14.137], [9.903, 6.324, 9.563], [2.064, 4.099, 7.661], [4.171, 9.342, 9.18], [0.716, 5.69, 8.956], [1.741, 9.798, 5.687], [9.029, 3.821, 10.977], [8.673, 8.107, 7.129], [3.147, 9.31, 7.885], [10.386, 7.485, 10.616], [4.088, 2.996, 15.335], [2.178, 9.472, 15.073], [3.262, 2.797, 5.622], [2.335, 5.307, 8.732], [5.043, 8.038, 9.552], [1.632, 1.013, 11.596], [3.163, 0.645, 11.209], [7.449, 8.446, 17.187], [0.245, 10.005, 6.221], [3.903, 2.752, 23.786], [5.102, 2.742, 20.246], [5.304, 4.254, 17.785], [1.461, 2.751, 23.847], [8.839, 1.016, 19.733], [2.61, 4.5, 23.421], [9.111, 8.0, 21.832], [0.762, 9.74, 18.409], [0.022, 6.25, 22.322], [9.151, 9.755, 23.783], [5.054, 6.292, 20.187], [9.264, 8.796, 15.336], [6.28, 0.503, 16.071], [4.668, 9.767, 20.068], [10.41, 2.648, 20.214], [9.151, 2.754, 23.785], [6.709, 2.752, 23.84], [2.61, 1.0, 23.42], [6.39, 1.003, 22.022], [7.839, 5.624, 18.777], [7.856, 4.502, 23.414], [1.032, 2.547, 18.44], [1.461, 9.748, 23.845], [0.024, 2.752, 22.316], [9.113, 1.008, 21.829], [5.446, 2.361, 16.581], [3.839, 1.191, 19.747], [10.23, 9.925, 20.163], [2.884, 5.882, 18.789], [0.098, 4.406, 18.303], [2.61, 7.999, 23.422], [7.36, 10.333, 19.16], [7.08, 5.062, 16.976], [5.272, 6.252, 22.312], [6.386, 4.503, 22.023], [7.857, 8.001, 23.414], [8.025, 2.792, 19.254], [2.236, 2.339, 14.79], [3.863, 1.003, 21.835], [1.265, 2.567, 16.466], [6.71, 6.253, 23.838], [3.903, 9.755, 23.792], [0.93, 6.368, 18.493], [3.862, 8.006, 21.836], [3.862, 7.875, 19.625], [7.86, 1.003, 23.412], [1.138, 1.001, 22.031], [0.026, 9.75, 22.316], [10.404, 6.133, 20.178], [9.1, 4.402, 19.724], [8.873, 6.368, 16.292], [5.272, 2.752, 22.314], [2.239, 3.249, 12.902], [10.033, 8.034, 17.871], [1.431, 9.541, 16.51], [1.136, 4.503, 22.035], [1.463, 6.25, 23.853], [3.906, 6.252, 23.789], [1.919, 8.191, 19.112], [6.711, 9.753, 23.84], [10.056, 0.99, 18.039], [6.235, 5.939, 15.508], [9.108, 4.508, 21.83], [3.859, 4.506, 21.832], [9.151, 6.251, 23.794], [7.188, 3.24, 16.212], [1.138, 7.996, 22.034], [6.05, 9.808, 17.788], [5.272, 9.753, 22.317], [4.276, 4.487, 19.558], [4.844, 1.079, 18.032], [6.388, 8.003, 22.024], [6.651, 1.517, 11.958], [8.039, 7.752, 19.827], [9.174, 1.755, 15.53], [2.71, 0.479, 14.754], [4.537, 3.931, 11.584], [3.801, 6.398, 16.03], [5.157, 0.189, 14.203], [10.464, 3.122, 11.349], [2.063, 0.689, 18.962], [2.819, 3.088, 19.189], [9.724, 4.28, 15.056], [4.763, 8.246, 17.907], [2.466, 7.381, 10.846], [7.615, 5.824, 13.229]]}, "structure_after_r2SCAN": {"cell_angstrom": [10.5, 10.5, 29.0], "elements": "O O O O O Si Si O O O O O O O Si O O Si O O O Si Si Si Si O O Si O O O Si O Si O O O O O O O Si O O O Si O Si O O Si Si O O Si O Si O O Si Si O O O Si O Si O O Si O Si O O O O Hf Hf O Hf Hf O O O O O O O O Hf O O Hf Hf O Hf O Hf Hf O O O Hf O Hf Hf O Hf O Hf O O O O Hf O Hf Hf O Hf O Hf O Hf O O O O O O O O O O O O O O O Hf Hf Hf O O Ag Ag Ba O Ba Ba Ag O O O O O Ag Ba", "tags": "00010000110000011110000101110100111110010010011010111110110100111001111021121221221111122221212221111121122211212212122211121112221211222121211211111111111111", "positions_angstrom": [[8.595, 2.858, 5.147], [7.49, 2.323, 7.457], [4.572, 2.184, 7.742], [0.677, 6.219, 16.317], [8.938, 7.068, 8.398], [7.246, 3.088, 6.048], [4.482, 1.883, 6.152], [7.182, 4.684, 6.331], [4.166, 0.874, 12.254], [5.22, 0.01, 9.075], [0.291, 10.341, 7.812], [3.583, 8.041, 5.695], [9.866, 8.601, 6.105], [5.073, 6.066, 6.259], [10.054, 2.414, 5.749], [5.873, 6.038, 11.118], [3.022, 8.527, 14.752], [4.891, 1.611, 9.196], [7.867, 3.519, 12.071], [5.875, 2.416, 5.468], [7.478, 7.368, 6.297], [3.532, 6.531, 6.299], [8.811, 2.454, 8.379], [9.842, 8.518, 13.946], [6.568, 6.095, 6.834], [8.596, 3.661, 9.364], [3.118, 9.607, 10.482], [9.927, 5.879, 15.358], [2.935, 6.519, 7.82], [3.036, 5.203, 10.135], [10.207, 0.818, 5.411], [3.209, 9.513, 6.283], [0.231, 1.893, 13.625], [8.991, 8.422, 11.039], [7.537, 7.915, 10.506], [8.86, 8.666, 12.641], [8.996, 1.156, 9.251], [2.65, 5.409, 5.485], [6.499, 6.269, 8.455], [5.927, 2.428, 10.055], [4.184, 0.282, 5.907], [2.167, 3.931, 6.026], [9.105, 5.47, 10.761], [8.343, 9.506, 7.924], [10.048, 2.59, 7.359], [6.224, 6.997, 9.904], [3.414, 1.684, 9.94], [9.527, 10.202, 8.821], [0.682, 9.363, 13.84], [0.786, 3.398, 5.323], [0.87, 2.341, 12.206], [8.5, 8.139, 16.57], [9.59, 9.716, 10.339], [10.061, 6.907, 14.055], [9.886, 6.342, 9.583], [2.064, 4.099, 7.661], [4.13, 9.328, 9.194], [0.729, 5.732, 9.006], [1.741, 9.798, 5.687], [8.94, 3.843, 10.931], [8.673, 8.107, 7.129], [3.147, 9.31, 7.885], [10.292, 7.487, 10.685], [3.838, 3.158, 15.194], [1.894, 9.608, 14.978], [3.262, 2.797, 5.622], [2.335, 5.307, 8.732], [4.966, 8.0, 9.546], [1.506, 1.005, 11.505], [3.042, 0.641, 11.145], [7.05, 8.583, 17.012], [0.245, 10.005, 6.221], [3.437, 2.935, 23.621], [4.68, 2.922, 20.084], [4.939, 4.432, 17.634], [0.996, 2.934, 23.682], [8.432, 1.202, 19.557], [2.145, 4.684, 23.256], [8.645, 8.184, 21.667], [0.37, 9.922, 18.27], [-0.444, 6.433, 22.157], [8.686, 9.939, 23.618], [4.64, 6.469, 20.028], [8.942, 8.986, 15.233], [6.008, 0.683, 15.969], [4.259, 9.944, 19.907], [9.98, 2.825, 20.049], [8.685, 2.938, 23.62], [6.244, 2.936, 23.675], [2.144, 1.184, 23.255], [5.925, 1.186, 21.856], [7.457, 5.823, 18.61], [7.391, 4.685, 23.249], [0.634, 2.729, 18.283], [0.995, 9.932, 23.68], [-0.442, 2.936, 22.151], [8.648, 1.192, 21.664], [5.156, 2.54, 16.478], [3.438, 1.366, 19.576], [9.805, 10.114, 20.001], [2.488, 6.072, 18.646], [-0.313, 4.576, 18.145], [2.144, 8.182, 23.257], [6.967, 10.486, 19.008], [6.709, 5.248, 16.817], [4.806, 6.436, 22.147], [5.921, 4.686, 21.858], [7.392, 8.185, 23.249], [7.602, 2.97, 19.071], [2.002, 2.431, 14.703], [3.397, 1.186, 21.67], [0.963, 2.74, 16.324], [6.245, 6.436, 23.673], [3.438, 9.938, 23.627], [0.536, 6.558, 18.376], [3.396, 8.19, 21.67], [3.45, 8.046, 19.463], [7.394, 1.186, 23.247], [0.673, 1.185, 21.866], [-0.44, 9.933, 22.151], [9.982, 6.3, 20.029], [8.689, 4.577, 19.557], [8.529, 6.535, 16.112], [4.807, 2.936, 22.148], [2.105, 3.266, 12.783], [9.635, 8.207, 17.737], [1.13, 9.676, 16.41], [0.671, 4.686, 21.87], [0.997, 6.433, 23.688], [3.44, 6.436, 23.624], [1.505, 8.375, 18.999], [6.245, 9.936, 23.675], [9.663, 1.169, 17.861], [5.88, 6.085, 15.326], [8.642, 4.692, 21.665], [3.393, 4.69, 21.667], [8.686, 6.435, 23.629], [6.883, 3.43, 16.072], [0.673, 8.18, 21.868], [5.661, 9.964, 17.643], [4.806, 9.937, 22.152], [3.868, 4.664, 19.402], [4.459, 1.237, 17.866], [5.922, 8.187, 21.858], [6.784, 1.456, 11.876], [7.588, 7.943, 19.65], [8.88, 1.955, 15.327], [2.546, 0.59, 14.752], [4.494, 3.856, 11.63], [3.428, 6.475, 15.909], [5.065, 0.428, 14.065], [10.376, 3.126, 11.215], [1.648, 0.874, 18.839], [2.423, 3.271, 18.999], [9.443, 4.48, 14.858], [4.349, 8.416, 17.747], [2.478, 7.32, 10.861], [7.452, 5.9, 13.164]]}, "run_times": ["melt and quench of 2 cells with the learned potential PET-MAD, 64 runs (158 atoms): 1,926 to 5,491 s each on 4 vCPUs (AMD EPYC, Intel Xeon).", "r²SCAN relaxation, 122 runs (158 atoms): 113 to 1,238 s each on 16 vCPUs (AMD EPYC, Intel Xeon).", "HSE06 single point, 3 runs (158 atoms): 436 to 869 s each on 16 vCPUs (AMD EPYC, Intel Xeon)."]}